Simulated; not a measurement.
{"fragment": "HI", "formula": "HI", "face": "TiN(100)", "about": "Part of a network of reactions for the thermal atomic layer deposition of TiN on itself. The slab was cut from the crystal at rev-vdW-DF2's lattice (a = 4.230 Å), and is 6.4 Å thick, with its lowest 50% of atoms held and N and Ti outermost. In rev-vdW-DF2 it had the lowest surface energy of 6 endings with the film's own formula, of 6 low-index faces that aren't polar, each in its smallest cell. In rev-vdW-DF2's tests of this slab with Cl, CO and an adatom, a finer k-mesh than the energies' moved an energy of adsorption by up to 0.03 eV (1.4%), a wider cell (where the site was the same) by 0.010 eV (0.5%), and more held layers by 0.12 eV (6.2%), where the percentages are of those energies' mean size. Its low work function can bring the program's warning of density in the vacuum, but 7.5 Å more vacuum moved the energies of NH₃, NH₂ and Br by under 0.001 eV (0.1% of their binding). Vibrations are taken on a rigid slab, so by the reduced mass the stretch of a bond to one of its N, other than H's, can be a quarter or more too low.", "method": "Plane-wave PAW DFT. rev-vdW-DF2 made the structures and vibrations, from starts that learned potentials proposed, and r²SCAN+rVV10, optB88-vdW and RPBE are single points on those structures. optB88-vdW is close kin to rev-vdW-DF2, so their agreement shows little, and RPBE has no dispersion, so it binds large fragments too weakly. A star marks what is adsorbed. Each fragment is alone in its cell on a clean face, where a film that grows is crowded and rough. Energies are electronic, with no zero-point energy unless they say so. The slab is Ti48N48, with its lowest 48 atoms held, in a cell of 1.07 nm² by 25 Å, with a dipole correction. Its k-mesh is 2×2 shifted for structures and 3×3 for energies, which are extrapolated from a Gaussian smearing of 0.2 eV. Each energy had a search for lower electronic states. rev-vdW-DF2's also tested for a magnet, and the other methods have spin only where it found one. Free molecules and solids were relaxed in rev-vdW-DF2 too, in cells and meshes of their own, and each method has one cutoff for them and the slab. Atoms count as bonded within 1.22 times the sum of their covalent radii plus 0.1 Å, and hollows of different stacking aren't told apart. Wavenumbers are with the slab held still, so by the reduced mass the stretch of a bond to one of its atoms is too low, by up to about half where that atom is much the lighter.", "search": "The learned potential PET-MAD relaxed 32 starts, which were made by docking it at random sites. It then tried 16 changes to the lowest. Another learned potential relaxed 48 more starts. DFT relaxed 4 of the proposed structures.", "known_errors": ["Against 9 binding energies of H, O and small molecules on Ru, Rh and Ir, derived from measurements, the mean absolute error was 0.33 eV (29% of the mean size) in rev-vdW-DF2, 0.49 (43%) in r²SCAN+rVV10, 0.33 (29%) in optB88-vdW and 0.29 (25%) in RPBE. In rev-vdW-DF2, all of them were too strong. RPBE's error is mostly that of NH₃ and two alkanes, which it binds too weakly or not at all. In rev-vdW-DF2, 7 differences between them of over 0.2 eV (0.61 on average) were 25% off, and 100% had the right sign. So rev-vdW-DF2 missed our pass mark (0.2 eV and 25%, with differences under 50% off and 85% right in sign). Trends between faces are barely tested. No measured case had a halogen, a precursor or a large ligand, or was on Mo or a compound.", "A random 75 early fragments were searched again, about three times as hard and from another seed. In rev-vdW-DF2 that found a state over 0.1 eV lower (3% of a mean formation energy) in 6 of them, by at most 0.8 eV. The larger ones among them had had about 50 to 65 starts on PET-MAD, where later ones have 112."], "first_starts_that_became_something_else_on_PET-MAD": {"H* + I*": 21}, "adsorption_energy_eV": {"reaction": "HI(g) → HI*", "rev-vdW-DF2": -0.37, "r²SCAN+rVV10": -0.43, "optB88-vdW": -0.43, "RPBE": 0.07, "range": "0.50 eV, 154% of their mean size (0.06 eV without RPBE)", "signs": "differ, but only by RPBE's"}, "desorption": {"about": "Whole, by detailed balance with an ideal gas, assuming that every collision sticks with no barrier, on 15 sites a nm². It may react sooner. The adsorbate's atoms vibrate harmonically on a rigid slab, with imaginary modes and those under 50 cm⁻¹ raised to that, which understates the entropy of what is loosely bound.", "°C": [200, 300, 400], "rev-vdW-DF2_zero_point_change_on_adsorbing_eV": 0.03, "free_energy_of_adsorption_at_10_Pa_eV": {"rev-vdW-DF2": [0.69, 0.9, 1.11], "r²SCAN+rVV10": [0.62, 0.83, 1.04], "optB88-vdW": [0.63, 0.84, 1.05]}, "log10_rate_constant_per_s": {"rev-vdW-DF2": [11.2, 11.7, 12.1], "r²SCAN+rVV10": [10.5, 11.1, 11.6], "optB88-vdW": [10.5, 11.2, 11.6], "range": [0.7, 0.6, 0.5]}, "unbound_at_this_structure_or_too_weakly_bound_for_a_rate_in": ["RPBE"]}, "in_rev-vdW-DF2": {"bonded": "I to 1 Ti", "bonds_to_the_slab_Å": {"I1–Ti(s)": [3.23]}, "own_bonds_Å": {"I1–H2": 1.65}, "bader_charge_e": -0.04, "bader_charges_e": {"I1": 0.04, "H2": -0.09}, "work_function_eV": {"clean": 3.17, "with_it": 3.06}, "d_band_centre_of_the_bonded_atoms_when_clean_eV": 0.8, "largest_move_of_a_slab_atom_Å": 0.03, "wavenumbers_cm-1": "16 23 49 247 307 2029", "structure_Å": "I1 0.00 0.00 2.90; H2 -0.83 -0.18 4.32; Ti(s) -1.12 -0.22 -0.13"}, "run_times": ["a search for a fragment's poses with the learned potential PET-MAD (98 atoms): 83 s on 16 vCPUs (AMD EPYC).", "relaxations with a learned potential, and not DFT (98 atoms): 5 s on one shared H100.", "rev-vdW-DF2 relaxation of a slab, 5 runs (96 to 98 atoms): 72 to 227 s each on 16 vCPUs (AMD EPYC, Intel Xeon).", "rev-vdW-DF2 single point on a slab, with a search for lower electronic states, 3 runs (96 to 98 atoms): 53 to 362 s each on 16 vCPUs (AMD EPYC, Intel Xeon).", "r²SCAN+rVV10 single point on a slab, with a search for lower electronic states, 2 runs (96 to 98 atoms): 134 to 141 s each on 16 vCPUs (AMD EPYC).", "optB88-vdW single point on a slab, with a search for lower electronic states, 2 runs (96 to 98 atoms): 53 to 157 s each on 16 vCPUs (AMD EPYC, Intel Xeon).", "RPBE single point on a slab, with a search for lower electronic states, 2 runs (96 to 98 atoms): 73 to 125 s each on 16 vCPUs (Intel Xeon).", "rev-vdW-DF2 force constants of an adsorbate by finite differences in the DFT code (98 atoms): 147 s on 16 vCPUs (AMD EPYC)."]}